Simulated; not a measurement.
{"formula": "Ba2W2N5", "space_group": "C2/m", "property": "optical response and colour of a metal", "method": {"name": "r²SCAN", "program": "dft", "known_error": "In our tests on 21 metals, its reflectance near 633 nm missed the measured one by 4 percentage points in the median, but by 19 to 28 in copper, TiN and AuAl₂, and in an earlier test by 38 in VN."}, "notes": ["The spectrum is that of independent particles, without local fields or spin–orbit coupling. The free electrons' damping isn't calculated, but taken as 0.1 eV. The transitions between bands are smeared by 0.1 eV, and their lifetimes, which would smooth peaks and dips, are left out.", "A reflectance is a flat surface's at normal incidence, and the colour is that of its mirror reflection in daylight. They and ε are means over polarisations. The film is free-standing and has that mean ε, and the sunlight is AM1.5G. The sphere is far smaller than the wavelength, and a value for a range is a mean over photon energy.", "The lowest plasmon is taken as the first energy at which ε₁ rises through zero with an ε₂ under 2, or under 5 if that zero is sharp. The strongest peak of energy loss can lie far higher."], "caution": "Some of these results are doubtful; see the notes after them.", "structure": {"cell": {"a": 11.655, "b": 3.967, "c": 6.672, "beta": 100.43}, "sites": [["Ba", "4i", 0.4112, 0, 0.6791], ["W", "4i", 0.1486, 0, 0.9007], ["N", "2a", 0, 0, 0], ["N", "4i", 0.1231, 0, 0.6292], ["N", "4i", 0.3235, 0, 0.0252]], "relaxed_in": "r²SCAN", "starting_structure": "a calculated one from the Alexandria database"}, "values": {"unscreened_plasma_energy_of_free_electrons_eV": 1.65, "least_unscreened_plasma_energy_over_polarisations_eV": 0.2, "polarisation_of_plasmon_and_onset": "in the direction in which the crystal conducts best", "lowest_plasmon_eV": 0.97, "interband_onset_eV": 0.97, "width_of_clear_window_above_plasmon_eV": 0.0, "reflectance_percent": {"450 nm": 28, "550 nm": 26, "633 nm": 27, "650 nm": 27}, "permittivity_at_633_nm": {"ε1": 9.0, "ε2": 4.0}, "interband_ε2": {"0.5 eV": 0.34, "0.75 eV": 1.1, "1 eV": 1.3, "1.25 eV": 1.8, "1.5 eV": 1.9, "2 eV": 4.2, "3 eV": 4.0, "5 eV": 6.3}, "colour_CIELAB": {"L*": 58, "a*": 2, "b*": -1, "C*": 3}, "sunlight_absorbed_by_an_opaque_piece_percent": 73, "daylight_through_a_10_nm_film_percent": 62, "width_of_hyperbolic_range_eV": 0.57, "absorption_of_a_small_sphere_in_water_um2_per_um3": {"400 to 700 nm": 6.3, "700 to 1350 nm": 3.0}, "mean_interband_ε2_from_800_to_2500_nm": 1.4}, "ground_state": {"method": "r²SCAN", "program": "dft", "energy_above_hull_meV_per_atom": 0, "magnetic_order": "none"}, "notes_on_the_results": {"notes": ["The free electrons' plasma energy is 1.65 eV (2.8 along b, 0.7 perpendicular to the bc plane and 0.2 along c). The plasmon is given for light polarised in the direction in which the crystal conducts best. With the transitions between bands, the lowest plasmon lies at 0.97 eV, where that polarisation's ε₁ rises through zero and ε₂, with the free electrons' part, is 1.8.", "Up to 8 eV, the mean ε₂ of the transitions between bands has local peaks of 4.9 at 2.1 eV and 8.6 at 4.4 eV. For light polarised in the direction in which the crystal conducts best, the ε₂ of the transitions between bands first reaches 1 at 0.97 eV. It stays under 1 from the plasmon up to 0.97 eV, which is a clear window of 0.00 eV, less than the transitions are smeared by.", "At 633 nm, by axis, ε is 5.2 + 3.0i along b, 8.2 + 0.77i at 34° from c and 14 + 8.2i at 23° from a. Depending on the polarisation, the reflectance runs from 19 to 37%, a contrast of 18 points.", "Between 0.5 and 5 eV, a small sphere of it in water absorbs with its most prominent peak at 0.82 eV, where its cross-section for each volume is 14 μm² per μm³ and ε is −3.2 + 2.1i for the polarisation that absorbs most. By 5 eV that cross-section has risen further, to 41. The sphere's plasmon needs ε₁ near −3.5 and a small ε₂.", "From 0.3 eV, the lowest energy that is looked at, to 0.87 eV the crystal is hyperbolic: ε₁ is negative for one polarisation and positive for another, and in both larger in size than ε₂. The loss matters least at 0.51 eV, where ε is −21 + 5.7i along b and 7.7 + 0.24i at 26° from c. Its upper end is set by the negative ε₁, and just beyond it ε is −1.7 + 1.9i along b.", "Its free electrons move almost only along one direction. Such a metal often opens a gap by a Peierls distortion, which needs a larger cell or less symmetry than the relaxation allows."]}, "run_times": {"this_property": ["r²SCAN single point with independent-particle optics (9 atoms, 432 k-points, 66 empty bands, k·p interpolation between the k-points): 18 min on 4 vCPUs (AMD EPYC)."]}}